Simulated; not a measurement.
{"film": "amorphous InGaZnO₄ of low density (4.75 g/cm³)", "defect": "one F in place of an O", "series": "F atoms in place of O in amorphous InGaZnO₄ of low density (4.75 g/cm³), from site to site", "method": "Plane-wave PAW DFT in our DFT code, at the one k-point (¼, ¼, ¼) and at the film's own fixed lattice. r²SCAN found the structures, with the middle of a smooth cutoff at 330 eV in the searches and then at 540 eV. HSE06, DD-PBE0 and HISS are single points at those structures, at 510 eV. DD-PBE0 has 1/ε∞ = 0.337 of exact exchange, by the film's calculated ε∞, and HISS is a double range-separated hybrid. An even number of electrons was relaxed without spin, and then tested for a lower magnetic state in r²SCAN, but not in the hybrids. \"HSE06, relaxed\" is no single point, but has each structure converged again in HSE06. At each charge DFT relaxed starting structures about the site. Where a first round of those gave a form of the wanted sort, with an even number of electrons, a learned potential proposed more. The lowest form of that sort was taken, which needn't be the lowest in the cell. Where hops were searched, it then settled, step by step, into any lower minimum that it reaches with its charge kept, either over less than 0.2 eV or, if that minimum is no hop away, by a way no higher than its lowest hop. The film wasn't annealed about it. At +1 it's the ion F⁻ at the chosen O's site, or within 2.5 Å of it. At −1, r²SCAN searched for a form that traps two further electrons on metals, of which one lies within 4.2 Å of that site or of the ion. Where there is none, or the level (+1/−1) lies over the conduction edge, it's a shallow donor as far as this search shows, and any such trap is at most metastable. Its starts had the ion at or beside its site, so that form and level are for an ion that has had no time to diffuse away. Parting into a neutral vacancy and a distant ion is often lower, and is estimated apart, where both were calculated. That adds the vacancy's formation energy to that of the added ion that is its cell's lowest in r²SCAN, with no interaction or barrier. Charge 0 wasn't searched, since all three traps of one electron that we tested gave it to the band in a larger cell. A formation energy has the Fermi level at the same method's conduction edge, counts F from ½F₂ and O from ½O₂ at rest, and has Kumagai and Oba's correction for a charge's images. A level (q/q′) is the Fermi level at which those charges' lowest forms tie. Unless they say otherwise, levels are counted from the same method's conduction edge in the perfect cell, with its atoms at rest, so a positive one is in the band. The valence edge is that cell's highest filled level, and a level under it means that the holes would rather be in the band. Two charges' forms may lie at different places, and what is calculated from both then includes the energy of that move. The edges are from a 2×2×2 mesh through Γ. Electrons that spread over more than a quarter of the atoms are the band's, and give no value. Atoms' charges and spins, lengths and harmonic wavenumbers are r²SCAN's, the last with all but the defect's own atoms held. A free energy adds the ideal gases, those atoms' modes and an O₂'s spin states, less the chosen O's three modes for each O of the film that those atoms include or replace, and no other change in the film's vibrations or edges. To see whether the glass itself had relaxed, each of r²SCAN's forms was undone and relaxed, which can miss a gain. A form one hop away wasn't, and may include one. It's the end of a hop that was recorded, and others may end lower. In, Ga and Zn count as bonded to O, F or N within 2.65, 2.35 and 2.5 Å, and to Cl within 0.35 more. Two anions are bonded within 2.1 Å, or 2.3 with Cl. A metal's count of O leaves out an added O₂. Its bond to O is broken or made if it passes that length by 0.15 Å on both sides. Coordinates are in Å from the middle of the defect's anions, or from the O that has most of a lone hole, as are a form's distances to the chosen site and to other forms. The film's change leaves out any atom that is added or taken out, with its bonds.", "film's_making": "The film is modelled by 8 cubic, periodic and stoichiometric cells of 168 atoms, with no surface and no hydrogen of their own. A learned potential cooled each from a melt, at 10 K/ps from 1,900 to 700 K, in a swollen box that it then released, which left it less dense, with wider voids. r²SCAN relaxed the cells to zero pressure, though a cube keeps a shear stress of about 1 GPa, and aged them: it put a vacancy (neutral, and +2) or a proton at each O, or a hydride beside each metal atom, relaxed, undid that and relaxed again, and kept any form that was over 0.04 eV lower with no O–O or metal–metal bond. A wider search can still find lower ones. A sputtered or ALD film isn't made so, and its structure may differ.", "known_errors": "At 30 sites of ten such defects in three compositions, r²SCAN's search was repeated with up to twice the starts and other random shakes. Of their 55 forms, 51 kept their energy within 0.05 eV. The other four differed by 0.3 to 0.5 eV (20 to 35% of r²SCAN's mean gap), two each way, so a search can miss a lower form. The two that fell were among the five traps beside F or Cl, so the level (+1/−1) may well be too high, there by 0.15 eV. In cells four times as large, relaxed again in r²SCAN at the lower cutoff and with no new search, 55 formation energies moved by 0.13 eV, and 39 levels by 0.12 (root mean squares; both about 9% of that gap). Those of charged added O, of two holes and of two trapped electrons moved by up to 0.5. At the same structures, 16 r²SCAN levels differed in VASP by 0.04 eV, and 47 formation energies by 0.08 (root mean squares; 3 and 6% of that gap). From each method's conduction edge, 27 two-electron levels of added O, and of N, F or Cl in an O's place, lay on average 0.60 eV higher in r²SCAN than in the RPA with G₀W₀'s edge, and 0.42 higher in HSE06 (20 and 14% of G₀W₀'s gap). DD-PBE0's and HISS's differed from the RPA's by 2 and 4% of it (root mean squares).", "lab_check": "No energy or level of this defect in an amorphous film was compared with a measurement, so those and their trends with composition are unchecked. In crystals, the enthalpies of making ZnF₂ and GaF₃ from their metals' oxides and F₂, with O₂ given off, were compared with measured ones, at 298 K and with r²SCAN's harmonic modes. HSE06's were 2.5% off (0.05 eV for each F; a root mean square), within our bar of 0.2 eV, r²SCAN's and DD-PBE0's 3%, and HISS's 6%. In crystalline In₂O₃ and ZnO, r²SCAN's search found no form that traps further electrons. That agrees with measured films of In₂O₃ and (Mg,Zn)O, in which F is a shallow donor, though most of their F gives no carrier. HSE06's gap of amorphous InGaZnO₄ is 21% under measured ones, and DD-PBE0's and HISS's are 8 to 9% over.", "cell": {"atoms": "In24 Ga24 Zn24 O96", "side_Å": 13.91, "film's_density_g/cm³": 4.75}, "site": "cell 2, site 127 (InGa2), an O that was chosen at random, apart from its cell's others", "that_O_in_the_perfect_film": {"its_metals_(and_how_many_O_each_has)": "Ga at 1.86 Å (4 O), Ga at 1.89 Å (4 O), In at 2.23 Å (5 O)", "Bader_charge_e": -1.32, "electron's_potential_energy_over_the_mean_at_O_eV": -0.29, "atoms_within_3.5_Å_of_it_xyz": "O 0.00 0.00 0.00; Ga -0.01 1.86 0.09; Ga 1.61 -0.87 -0.45; In -1.26 -1.12 -1.46; O 0.69 -2.08 -1.49; O -1.04 2.13 1.55; O 2.29 0.38 -1.64; O -0.28 2.55 -1.62; O -2.47 -1.89 0.05; Zn -1.75 -1.88 1.79; O 1.74 2.61 0.47; O 2.60 -1.70 0.85; Zn -0.67 0.99 3.04; O -2.04 0.28 -2.76"}, "cell's_gap_eV": {"r²SCAN": 1.58, "HSE06": 2.71, "DD-PBE0": 4.26, "HISS": 3.59, "HSE06, relaxed": 2.72}, "calculated_static_permittivity_in_the_correction": 8.0, "charges": [{"charge": "+1", "starting_structures": "26", "it_is": "a fluoride ion", "its_anions": [{"atom": "F", "its_metals_(and_how_many_O_each_has)": "Ga at 2.04 Å (4 O), In at 2.18 Å (4 O)", "Bader_charge_e": -0.8}], "from_the_chosen_site_Å": 0.73, "film's_change": {"furthest_move": "Ga by 0.75 Å", "move_over_0.5_Å": "2 Ga, 1 O and 1 Zn", "bonds_broken": "1 In–O", "bonds_made": "2 Ga–O and 1 Zn–O"}, "atoms_within_3.5_Å_xyz": "F 0.00 0.00 0.00; Ga 0.15 2.01 0.27; In -0.79 -1.54 -1.32; O 0.41 2.11 -1.61; O -0.63 1.81 1.88; O 1.09 -2.50 -1.05; O -1.51 -0.18 -2.68; O -1.92 -2.43 0.19; O 2.08 2.27 0.61; O 2.71 -0.16 -1.59; Zn -0.17 0.45 3.11; Ga 2.68 -1.73 -0.63; Zn 2.62 1.67 -1.12; Ga -0.51 1.29 -3.04; Zn -1.21 -2.52 1.94", "its_own_atoms'_wavenumbers_cm⁻¹": [363, 220, 161], "formation_energy_eV": {"r²SCAN": -0.82, "HSE06": -0.64, "DD-PBE0": -0.09, "HISS": -0.38, "HSE06, relaxed": -0.6}, "of_which_the_images'_correction_in_r²SCAN_eV": 0.14, "to_add_for_a_free_energy_eV": {"against": "1 bar of F₂ and 0.2 bar of O₂", "100 °C": -0.08}}, {"charge": "−1", "starting_structures": "41, of which 20 shared their charge with a band, or had no bond to hold it", "it_is": "a fluoride ion, with two electrons trapped near it", "its_anions": [{"atom": "F", "its_metals_(and_how_many_O_each_has)": "Ga at 2.01 Å (4 O), Ga at 2.16 Å (2 O), Zn at 2.30 Å (4 O)", "Bader_charge_e": -0.82}], "trapped_electrons": {"of_the_highest_filled_level": "Ga with 2 O has 24% (and gains 0.75 e), In with 4 O has 13% (and gains 0.39 e)", "closest_of_those_metals": "Ga–In at 2.63 Å, against 3.59 in the perfect film"}, "from_the_chosen_site_Å": 1.18, "film's_change": {"furthest_move": "Ga by 0.96 Å", "move_over_0.5_Å": "1 Ga, 1 Zn and 1 O", "bonds_broken": "1 Ga–O", "bonds_made": "1 Ga–O"}, "atoms_within_3.5_Å_xyz": "F 0.00 0.00 0.00; Ga 1.07 -1.18 -1.22; Ga -1.69 1.10 -0.77; Zn 1.21 -0.68 1.83; O 1.74 -1.99 0.30; O 1.20 0.29 -2.36; O 0.48 1.00 2.60; O -0.38 -2.11 -1.87; O -2.04 1.82 0.84; Zn 1.09 2.06 -1.68; O 0.78 2.83 -0.01; Zn 1.77 1.95 1.35; Zn -1.52 0.84 2.41; O 2.79 0.35 1.21; In -2.33 -1.09 -2.07; O 0.26 -2.19 2.60; O -1.23 2.31 -2.27", "its_own_atoms'_wavenumbers_cm⁻¹": [345, 254, 177], "trapped_electrons'_Kohn–Sham_level_from_the_conduction_edge_eV": {"r²SCAN": -0.71, "HSE06": -1.37, "DD-PBE0": -2.68, "HISS": -1.88, "HSE06, relaxed": -1.39}, "formation_energy_eV": {"r²SCAN": 0.27, "HSE06": 0.16, "DD-PBE0": -0.44, "HISS": -0.03, "HSE06, relaxed": 0.13}, "of_which_the_images'_correction_in_r²SCAN_eV": 0.13, "to_add_for_a_free_energy_eV": {"against": "1 bar of F₂ and 0.2 bar of O₂", "100 °C": -0.08}}], "between_the_charges'_forms_in_r²SCAN_Å": {"+1 and −1": 1.7}, "levels_from_the_conduction_edge_eV": {"(+1/−1)": {"r²SCAN": 0.54, "HSE06": 0.4, "DD-PBE0": -0.18, "HISS": 0.18, "HSE06, relaxed": 0.36}}, "stablest_of_these_charges_at_the_conduction_edge,_before_any_hop": {"r²SCAN": "+1", "HSE06": "+1", "DD-PBE0": "−1", "HISS": "+1", "HSE06, relaxed": "+1"}, "those_methods_agree_on_it": false, "formation_energy_of_this_site's_bare_vacancy,_before_any_settling_elsewhere,_by_charge_eV": {"+2": {"r²SCAN": 4.13, "HSE06": 4.32, "DD-PBE0": 5.57, "HISS": 5.13, "HSE06, relaxed": 4.37}, "0": {"r²SCAN": 4.0, "HSE06": 3.83, "DD-PBE0": 3.96, "HISS": 4.23, "HSE06, relaxed": 3.83}}, "energy_of_filling_it_from_½F₂,_with_electrons_at_the_conduction_edge_eV": {"from charge 0 to +1": {"r²SCAN": -4.82, "HSE06": -4.47, "DD-PBE0": -4.05, "HISS": -4.61, "HSE06, relaxed": -4.43}, "from charge +2 to +1": {"r²SCAN": -4.95, "HSE06": -4.96, "DD-PBE0": -5.66, "HISS": -5.51, "HSE06, relaxed": -4.98}}, "if_it_parts_into_that_vacancy_and_a_distant_ion": {"added_ions_compared_in_this_cell": 2, "formation_energy_of_the_lowest_at_−1_eV": {"r²SCAN": -3.47, "HSE06": -3.63, "DD-PBE0": -4.37, "HISS": -4.25, "HSE06, relaxed": -3.66}, "its_sum_with_the_neutral_vacancy's_eV": {"r²SCAN": 0.54, "HSE06": 0.2, "DD-PBE0": -0.41, "HISS": -0.02, "HSE06, relaxed": 0.16}, "that_sum_over_the_searched_form_at_−1_eV": {"r²SCAN": 0.27, "HSE06": 0.04, "DD-PBE0": 0.03, "HISS": 0.01, "HSE06, relaxed": 0.04}, "level_(+1/−1)_with_that_sum,_from_the_conduction_edge_eV": {"r²SCAN": 0.68, "HSE06": 0.42, "DD-PBE0": -0.16, "HISS": 0.18, "HSE06, relaxed": 0.38}}, "notes": ["In r²SCAN, HSE06, HISS and relaxed HSE06 it's a shallow donor here, unless the ion can leave its site behind, and this form at −1 is at most metastable."], "note_on_the_runs": "A run of rough relaxations has up to four, with the time of all and the steps of the longest.", "run_times": ["rough r²SCAN relaxations of a search, in our DFT code, 28 runs (168 atoms): 126 to 3,919 s each on 4 vCPUs (AMD EPYC, Intel Xeon).", "relaxations with a learned potential, and not DFT (168 atoms): 8 s on one shared H100.", "r²SCAN relaxation and single point, in our DFT code, 2 runs (168 atoms): 225 to 297 s each on 8 vCPUs (AMD EPYC, Intel Xeon).", "single points in HSE06, DD-PBE0, HISS, with the search for lower states, in our DFT code, 2 runs (168 atoms): 63 to 79 s each on one H100.", "HSE06 relaxation and single point, in our DFT code, 2 runs (168 atoms): 24 to 35 s each on one H100.", "r²SCAN force constants by finite differences, in our DFT code, 3 runs (168 atoms): 276 to 903 s each on 8 vCPUs (AMD EPYC, Intel Xeon).", "the molecule F₂ in each method, with its modes, in our DFT code (2 atoms): 210 s on 8 vCPUs (Intel Xeon).", "the molecule O₂ in each method, in our DFT code (2 atoms): 75 s on one H200.", "rough r²SCAN relaxations of a search, in our DFT code (168 atoms): 14 s on one H200.", "r²SCAN relaxation and single point, in our DFT code (168 atoms): 16 s on one H200.", "single points in HSE06, DD-PBE0, HISS, with the search for lower states, in our DFT code (168 atoms): 40 s on one H200.", "HSE06 relaxation and single point, in our DFT code (168 atoms): 22 s on one H200.", "single points in r²SCAN, HSE06, DD-PBE0, HISS, with the search for lower states, in our DFT code (168 atoms): 138 s on one H200.", "single points in HSE06, with the search for lower states, in our DFT code (168 atoms): 42 s on one H200."]}